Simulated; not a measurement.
{"formula": "MgPuBr4", "space_group": "P2/m", "property": "refractive index and optical absorption", "method": {"name": "r²SCAN+rVV10 by independent particles, moved to HSE06's gap, without excitons, local fields, phonons or spin–orbit coupling", "program": "dft", "known_error": "In our test on PbTe, whose gap spin–orbit coupling nearly closes, this method falsely made it a solar cell of 28% efficiency."}, "notes": ["Spin–orbit coupling, which is left out, splits a partly filled f shell, and may change the gap and this spectrum markedly.", "The onsets share the error of HSE06's gap. We have no test on such magnets, and in our tests on four magnetic dioxides of actinides HSE06 missed the measured gap by 0.3 eV on average.", "Coordinates of k are in the reciprocal axes of the conventional cell.", "The remaining notes are on the crystal's structure and ground state.", "A partly filled 5f shell has several states in r²SCAN, and a calculation can end in one that is up to 0.1 eV per atom above the lowest, with another gap and another ranking of the magnetic orders. In our tests, r²SCAN put plutonium's dihalides, Pu₂Cl₅ and Pu₂Br₅ 50 to 150 meV per atom below mixtures of the metal and the trihalide. That is doubtful, since a study of the phase diagram of Pu and PuCl₃ found no lower chloride (Los Alamos report LADC-5728).", "r²SCAN puts the filled 5f levels of plutonium too high and the empty ones too low, so the real gap may be much wider than r²SCAN's, as it was by 1.5 to 2 eV in our tests of three dioxides.", "With spin–orbit coupling a gap in r²SCAN+rVV10 is usually too narrow, so it needn't be nearer the real one than the gap without.", "r²SCAN+rVV10 can choose the wrong magnetic order, or give one to a crystal that really has none."], "caution": "Some of these results are doubtful; see the notes after them.", "values": {"refractive_index_at_long_wavelengths": 2.28, "electronic_permittivity": 5.36, "refractive_index_at_589_nm": 1.68, "refractive_index_at_589_nm_by_polarisation": {"along b": 1.0, "nearly perpendicular to the bc plane": 1.97, "at 9° from c": 2.07}, "birefringence_at_long_wavelengths": 0.91, "birefringence_at_589_nm": 1.066, "abbe_number": null, "onset_of_direct_absorption_at_1_per_μm_eV": 0.93, "onset_above_band_gap_eV": 0.17, "onset_of_direct_absorption_at_10_per_μm_eV": 1.48, "direct_absorption_at_589_nm_per_μm": 13, "efficiency_of_an_ideal_solar_cell_0.5_μm_thick_by_direct_absorption_percent": 21.4}, "structure": {"cell": {"a": 6.313, "b": 3.822, "c": 7.41, "beta": 94.32}, "sites": [["Mg", "1a", 0, 0, 0], ["Pu", "1f", 0, 0.5, 0.5], ["Br", "2m", 0.2672, 0, 0.3024], ["Br", "2n", 0.2373, 0.5, 0.8633]], "relaxed_in": "r²SCAN+rVV10", "starting_structure": "a calculated one from the Alexandria database"}, "ground_state": {"method": "r²SCAN+rVV10", "program": "dft", "energy_above_hull_meV_per_atom": 53, "magnetic_order": "ferromagnetic", "kind_of_order_is_decided_in_this_method": false}, "notes_on_the_results": {"notes": ["Spin–orbit coupling takes much of r²SCAN+rVV10's gap, so this spectrum, which lacks it, may be far from the real one.", "Every transition is moved up by 0.64 eV, which makes the least direct gap 0.84 eV, as in HSE06. The band gap in HSE06 is 0.75 eV, and without phonons nothing is absorbed between the two.", "The transition across r²SCAN+rVV10's least direct gap, at the zone-boundary point k = (0, 0.5, 0.5), is weak: its Kane energy 2|p|²/m is 0.01 eV, as a mean over polarisations. No transition at that point up to 3.0 eV higher has a mean Kane energy of 1 eV.", "Some polarisation reaches 1 per μm at 0.90 eV, and at 1.36 eV all of them do, a spread of 0.45 eV. The first polarisation lies along b and the last at 31° from a, 90° apart.", "Up to 8 eV, the mean ε₂, smoothed by 0.1 eV, has a peak of 7.3 at 1.6 eV.", "Light of 589 nm lies above the direct gap, so the index there is the real part of a complex one, which we haven't tested and which can change fast with the wavelength. The mean index doesn't rise from 656 nm to 486, where it is 1.77 and 1.70, so it has no Abbe number.", "The mean indices, the absorption, its onsets and the efficiency are from n and k averaged over the three principal polarisations, whose permittivities are the eigenvalues of the complex tensor. The electronic permittivity is the mean of those eigenvalues in the static limit, and so needn't be the mean index squared. At 589 nm the three polarisations have indices of 1.00, 1.98 and 2.06, and coefficients 4πk/λ of 32, 1.8 and 4.3 per μm. The onsets that are given for single polarisations are for linear ones, which needn't be these. Where the polarisations differ much, a real film or powder can be far from their mean, depending on its grains' size and orientation. Strong transitions at lower photon energies push at least one polarisation's ε₁ near or below zero there. Local fields and those transitions' lifetimes would move and weaken that resonance, so the values at this wavelength are only rough.", "Sunlight (AM1.5G) offers 57.4 mA/cm² above the band gap of 0.75 eV, of which a film 500 nm thick on a mirror, with no reflection at its front, absorbs 49.3 by direct transitions. With only the radiative loss of a perfect absorber with that gap, a film's efficiency would be 21.4%. That is as uncertain as the absorption near the edge.", "The shift exceeds the gap that it corrects, so the strength of the absorption near the edge is uncertain. Where that absorption is strong, the index is uncertain too, even at long wavelengths. In a magnet one shift for all transitions is crude, and those within an ion's own shell, which colour many such crystals, are missing. Local fields would lower the index and the absorption most for light polarised perpendicular to its layers. In our tests on four layered semiconductors, that index less the one within the layers was 0.2 to 0.6 too high, so a large birefringence may be half the real one, and a small one many times too small or of the wrong sign. With Pu, spin–orbit coupling could lower the edge by anything from almost nothing to about 1.2 eV, and no value from this spectrum is corrected for that. If p, d or f levels of Pu form a band edge, spin–orbit coupling mixes them, which can brighten a weak or forbidden transition, though not one that parity forbids, and can shrink the spread between polarisations. r²SCAN+rVV10 misplaces the f levels of Pu, so the transitions from or to them are unreliable.", "The remaining notes are on the crystal's structure and ground state.", "The ground state's moments on plutonium are the spins alone, without the orbital moments that spin–orbit coupling brings. The real moments on plutonium, and their order, may be quite different, or they may vanish.", "The magnetic order is undecided, since the lowest states are too close to rank with confidence.", "The gap depends on the order: in r²SCAN+rVV10 and on the same k-points, another state, with opposed spins and no net moment, has a gap that is 0.09 eV wider."]}, "run_times": {"this_property": ["HSE06 single point with band energies, 3 runs (6 atoms, 50 k-points, spin-polarised): from 2.6 min (bands at 5 k-points) to 4.0 min (bands at 9 k-points) on 16 vCPUs (Intel Xeon), summing to 10 min.", "PBEsol+U single point, 2 runs (6 atoms, 18 k-points, spin-polarised): 7 to 14 s each on 4 vCPUs (Intel Xeon).", "PBEsol+U search for the lowest filling of the orbitals (6 atoms, 18 k-points, spin-polarised, light settings): 10 s on 4 vCPUs (Intel Xeon).", "r²SCAN+rVV10 single point with independent-particle optics, 2 runs (6 atoms, 224 k-points, spin-polarised): 19 s (1 k-point for the optics, 21 empty bands) and 3.0 min (44 empty bands, k·p interpolation between the k-points) on 16 vCPUs.", "Together these used 3.6 vCPU-hours."]}}